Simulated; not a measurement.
{"formula": "CaGe2O5", "space_group": "C2/c", "property": "point defect", "of": {"defect": "interstitial Ge"}, "method": {"name": "r²SCAN supercell at one k-point, searched from several starting structures in PBEsol, corrected for its size, and set against HSE06's band edges", "program": "VASP 6.6.1, with our DFT code for the band edges and the permittivity, and pydefect 0.10.1 for the correction"}, "notes": ["Charges from +4 to 0 were calculated, in a supercell of 80 atoms whose images lie 9.8 Å apart. There, at one mean-value k-point, away from Γ, VASP relaxed 19 defect structures with PBEsol, and then, with r²SCAN, the best at each charge that the defect held. A relaxation stops, often at its first step in the second functional, once it is predicted to gain under 4 meV more in the first or 8 meV in the second, and that gain is counted. One that runs out of steps may have up to 50 meV left. The size correction (after Kumagai and Oba) uses a static permittivity of 10.7 to 12.2 by axis.", "Each charge's spin was chosen at a k-point that splits degenerate levels, and in PBEsol unless another came close there, so a higher one may be the true one. Only its likeliest places were calculated, so a lower one may have been missed. Only the nearest neighbours are listed, so longer bonds may be left out.", "The remaining notes are on the crystal's structure and ground state.", "A measured crystal that otherwise matches it is reported with a distortion to a lower symmetry, which the calculated one lacks.", "The gap in r²SCAN is typically 20 to 30% too narrow, by our tests."], "caution": "Some of these results are doubtful; see the notes after them.", "values": {"stable_charges": null, "transition_levels": null, "formation_energy_with_fermi_level_at_valence_band_top_eV": null, "formation_energy_with_fermi_level_in_mid_gap_eV": null}, "structure": {"cell": {"a": 6.558, "b": 8.786, "c": 6.887, "beta": 113.21}, "sites": [["Ca", "4e", 0, 0.3291, 0.25], ["Ge", "4a", 0, 0, 0], ["Ge", "4e", 0, 0.685, 0.25], ["O", "4e", 0, 0.0689, 0.25], ["O", "8f", 0.1055, 0.202, 0.6017], ["O", "8f", 0.1934, 0.44, 0.9267]], "relaxed_in": "r²SCAN", "starting_structure": "a calculated one from the Materials Project"}, "ground_state": {"method": "r²SCAN", "program": "our DFT code", "energy_above_hull_meV_per_atom": 0, "magnetic_order": "none"}, "notes_on_the_results": {"notes": ["The band edges are HSE06's, by our DFT code, 4.6 eV apart. Aligned by the mean electrostatic potential, HSE06's valence-band top lies 0.84 eV below r²SCAN's, and its conduction-band bottom 0.33 eV above r²SCAN's, whose gap is 3.46 eV with the supercell's settings. Unless it is said below, a deep level stays put while those edges move, so its depth changes by that edge's shift.", "The defect's levels aren't settled, since at a charge of +4 a run didn't finish or didn't settle.", "The study goes on without counting those runs of the defect, so none of the numbers below is settled. As the Fermi level rises through the gap, the defect's charge goes from +4 to +2, then 0. (+4/+2) lies 1.63 eV above the valence-band top and 2.99 eV below the conduction-band bottom. It takes more than one electron at once (negative U), and there the charge +3 lies 0.21 eV higher. (+2/0) lies 3.41 eV above the valence-band top and 1.21 eV below the conduction-band bottom. It takes more than one electron at once (negative U), and there the charge +1 lies 0.41 eV higher.", "At a charge of +2, it has 3 O at 1.87 to 2.15 Å. At a charge of +4, it has 5 O at 1.76 to 1.92 Å, and one Ca atom has moved 0.8 Å away from it. At a charge of 0, it has 3 O at 1.84 to 2.15 Å, and one O atom has moved 0.8 Å away from it.", "Formation energy, not settled: 3.53 eV with the Fermi level in mid-gap (−4.36 eV at the valence-band top and 5.73 eV at the conduction-band bottom), under the conditions of growth that favour the defect most, with a chemical potential, counted from the element at 0 K, of 0.00 eV for Ge, in equilibrium with elemental Ge. Under the conditions that favour it least, it costs 3.39 eV more. Where the energy is below zero, the defect would form until it had moved the Fermi level.", "At a charge of +4 the defect can capture an electron from the conduction-band bottom, which frees 2.78 eV. Its luminescence isn't settled, since its levels aren't, so these numbers are only for information. The atoms then rearrange, by 46.5 amu^½ Å in mass-weighted distance, and give 1.77 eV to phonons, so the emission peaks at 1.02 eV. Of that relaxation, 0.29 eV is the correction for the cell's size, mostly for the ions' polarisation beyond it. The motion and its forces are only those within the cell. An atom moves by 1.5 Å or more, so that distance is too long if a like site lies nearer. By the forces that set off that motion, the phonons' mean energy is 25 meV, and so the Huang–Rhys factor is 70. That makes the band 0.50 eV wide at half its height in the cold, and 0.74 eV at 300 K. The two states' parabolas cross 0.15 eV up, which is the classical barrier to capture without light. Any error in HSE06's gap passes into these energies. This capture is at the level (+4/+3), 1.84 eV above the valence-band top and 2.78 eV below the conduction-band bottom. That isn't among the levels above, since the state at a charge of +3 misses being stable by 0.21 eV where it comes nearest. In that state, with one unpaired electron and 71% of the atoms' spin on one Ge and two O, it has 4 O at 1.84 to 1.97 Å.", "At a charge of +4 at least one starting structure didn't settle, or rearranged the whole cell, and is left out. No run was made at a negative charge, since the search stops where PBEsol shows no level of the defect's own for more electrons, so such a state isn't ruled out.", "Another form of this crystal is 2 meV per atom lower, so this one may be unstable to a distortion that this supercell can't hold."], "on_the_method": {"known_error": "This sort of defect wasn't checked systematically, but donors' levels deeper than 0.1 eV were 0.4 eV from measured ones on average, and anion vacancies' 0.6 eV; formation energies were 0.5 eV off for Schottky and Frenkel pairs, nearly all in halides, and a like calculation of neutral oxygen vacancies was 0.8 eV off."}}, "run_times": {"this_property": ["Our DFT code, r²SCAN single point (16 atoms, 48 k-points): 11 s on 4 vCPUs (Intel Xeon).", "Our DFT code, HSE06 single point with band energies (16 atoms, 30 k-points, bands at 1 k-point): 35 s on 16 vCPUs (Intel Xeon).", "Our DFT code, r²SCAN single point with band energies (16 atoms, 135 k-points, bands at 4 k-points): 22 s on 4 vCPUs (Intel Xeon).", "Our DFT code, r²SCAN DFPT Γ-point phonons, permittivity and Born charges with their ground state (16 atoms, 48 k-points, further k-points of its own for the field's response): 35 s on 16 vCPUs (AMD EPYC).", "pydefect, finite-size charge corrections, 19 runs: 2 to 3 s each on 4 vCPUs, summing to 45 s.", "Its runs, timed or not, include those on the perfect crystal, and any on an element, but not those behind its hull of competing phases."]}}